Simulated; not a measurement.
{"formula": "TaV2Sn", "space_group": "Ama2", "property": "magnetic ground state among collinear orders", "method": {"name": "r²SCAN", "program": "dft", "known_error": "On metals of V to Ni other than oxides and halides in our tests, it told rightly whether a magnet has a net moment or is an antiferromagnet in 82 of 96, made strong magnets' net moments 14% too large on average, and gave moments to 13 of 22 that have no magnetic order. Its competing phases and elements may have used any of our builds. Put on one zero, their energies agreed within 0.13 meV per atom in nine of ten, but about one magnetic run in fifty ended in another state."}, "notes": ["The moments are spins alone, and a site's is that within a sphere whose radius is about 0.4 of its atom's shortest bond.", "A label such as V1 counts that element's sites, in the structure's order.", "The values with spin–orbit coupling rest on a further run, with no atom moved and the spins started along c. All the others leave it out.", "Moments that are too large can reverse the polarisation's sign, as they do in iron.", "In our tests r²SCAN made most magnetic metals' net moments too large, a few by over half. A weak moment can be several times too large, and even a large one may not be real."], "caution": "Some of these results are doubtful; see the notes after them.", "values": {"magnetic_order": "ferrimagnetic", "kind_of_order_is_decided_in_this_method": true, "net_moment_μB_per_formula_unit": 0.93, "magnetisation_T": 0.16, "site_moments_μB": {"Ta": -0.09, "V1": [1.34, -1.28], "V2": 0.87}, "spin_polarisation_at_fermi_level_percent": -37, "with_spin_orbit": {"sizes_of_spin_moments_μB": {"V": {"from": 0.87, "to": 1.34}}, "net_spin_moment_μB_per_formula_unit": 0.92}, "without_it_on_the_same_k_points": {"sizes_of_spin_moments_μB": {"V": {"from": 0.87, "to": 1.34}}, "net_spin_moment_μB_per_formula_unit": 0.92}, "list_of_orders": [{"order": "the ground state's order (spins opposed in all of the V1–V1 pairs at 2.53 Å, none of the V2–V2 pairs at 3.17 Å and none at 4.75 Å)", "energy_meV_per_magnetic_atom": -26}, {"order": "spins opposed in all of the V1–V1 pairs at 2.53 Å, all of the V2–V2 pairs at 3.17 Å and all at 4.75 Å (0.5 to 1.1 μB on V)", "energy_meV_per_magnetic_atom": -4.3}, {"order": "parallel spins (0.9 μB on only half of the V)", "energy_meV_per_magnetic_atom": 0}]}, "structure": {"cell": {"a": 5.059, "b": 7.187, "c": 7.299}, "sites": [["Ta", "4b", 0.25, 0.1212, 0], ["V", "4a", 0, 0, 0.3601], ["V", "4b", 0.25, 0.3673, 0.2586], ["Sn", "4b", 0.25, 0.2341, 0.6225]], "relaxed_in": "r²SCAN", "starting_structure": "a calculated one from the Open Quantum Materials Database"}, "ground_state": {"method": "r²SCAN", "program": "dft", "energy_above_hull_meV_per_atom": 58}, "notes_on_the_results": {"notes": ["By their coarse meshes of k-points, the list's energies can be several meV off.", "The polarisation is averaged over about 0.1 eV, and is negative since it favours the minority spin.", "Spins are opposed in all of the V1–V1 pairs at 2.53 Å and in half of the V1–V2 pairs at 3.02 Å.", "This is the lowest state found from 20 collinear starts. The list's distances and energies, per V, are from rougher runs with fewer k-points, on one structure close to the final one. With the two compared states relaxed and with the full k-points, this state lies 19.8 meV per V below parallel spins. The list leaves out further states, from +1.1 up."]}}